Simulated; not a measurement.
{"formula": "K2InPuCl6", "space_group": "P2_1/c", "property": "orbital make-up of the electronic states", "method": {"name": "r²SCAN+U (U = 1 eV on Pu), with Löwdin's projections of the states", "program": "dft", "known_error": "We haven't tested it with a U on an f shell, and without a U another choice of orbitals often changes a share by 10 to 60% of itself, and typically moves a centre by 0.1 eV, or by 0.3 for an early metal's d and 0.7 for a metal's p."}, "notes": ["The DFT code projects the states on free atoms' orbitals, made orthogonal by Löwdin's method, and our own script averages over energy, so counts and shares are approximate.", "A shell's centre is the mean energy of the middle 80% of its filled states, over all its element's atoms, and its marks are the means around their 10% and 90% points. Its count includes its share of the bonds, so a formally empty shell has one too.", "Energies are from the valence-band top, and states are counted down to −12 eV, or −17 for K 3p, In 5s, In 5p, Pu 6d and Cl 3p. A shell may have gaps between its marks, so its centre is a mean and needn't be a level. Weight in a distant band can pull a mark far out, and the centre too.", "The U lowers the filled states of the shell that it acts on and raises the empty ones, so these figures depend on its size.", "In reality the 5f states of Pu are much changed by spin–orbit coupling and by correlation, which are left out, so their figures are only a rough guide.", "The shares of the highest filled and the lowest empty state are means over any states that are degenerate with them. Those within 0.3 eV can differ, since a flatter band nearby can outweigh that state.", "The rest of the states lies in shells that aren't named, such as most elements' outer s, or in no orbital, as between the atoms. Most metals' empty p shells aren't projected on, so their neighbours' counts and shares take in part of that weight.", "The d shell of Pu is wide enough to take in part of the neighbours' states, so its weight in the filled states can be too high.", "These states are calculated without spin–orbit coupling, which would split In 5p.", "The remaining notes are on the crystal's structure and ground state.", "With spin–orbit coupling a gap in r²SCAN+U is usually too narrow, so it needn't be nearer the real one than the gap without.", "r²SCAN+U can choose the wrong magnetic order, or give one to a crystal that really has none."], "caution": "The crystal's structure or ground state is in some doubt; see the notes after the results.", "structure": {"cell": {"a": 7.485, "b": 8.111, "c": 12.585, "beta": 122.27}, "sites": [["K", "4e", 0.2036, 0.0801, 0.7369], ["In", "2a", 0, 0, 0], ["Pu", "2d", 0.5, 0, 0.5], ["Cl", "4e", 0.1496, 0.1721, 0.4469], ["Cl", "4e", 0.2491, 0.7215, 0.4134], ["Cl", "4e", 0.4129, 0.0727, 0.2656]], "relaxed_in": "r²SCAN+U (U = 1 eV on Pu)", "starting_structure": "a calculated one from the Alexandria database"}, "values": {"filled_shells": {"K 3p": {"electrons_per_atom": 6.0, "centre_eV": -12.99, "lower_mark_eV": -13.1, "upper_mark_eV": -12.9}, "In 5s": {"electrons_per_atom": 1.9, "centre_eV": -2.18, "lower_mark_eV": -4.6, "upper_mark_eV": -0.4}, "In 5p": {"electrons_per_atom": 0.7, "centre_eV": null, "lower_mark_eV": null, "upper_mark_eV": -2.5}, "Pu 6d": {"electrons_per_atom": 1.8, "centre_eV": null, "lower_mark_eV": null, "upper_mark_eV": -2.7}, "Pu 5f": {"electrons_per_atom": 5.2, "centre_eV": -0.56, "lower_mark_eV": -2.3, "upper_mark_eV": -0.1}, "Cl 3p": {"electrons_per_atom": 5.5, "centre_eV": -2.75, "lower_mark_eV": -3.7, "upper_mark_eV": -2.0}}, "shares_within_0.3_eV_of_the_valence_band_top_percent": {"Pu 5f": 85, "Cl 3p": 10, "In 5s": 4, "the rest": 1}, "shares_within_0.3_eV_of_the_conduction_band_bottom_percent": {"Pu 5f": 92, "Cl 3p": 6, "In 5p": 1, "the rest": 2}, "shares_of_the_highest_filled_state_percent": {"Pu 5f": 57, "Cl 3p": 24, "In 5s": 18, "the rest": 1}, "shares_of_the_lowest_empty_state_percent": {"Pu 5f": 92, "Cl 3p": 4, "In 5p": 2, "the rest": 2}, "other_spins_edge_below_the_valence_band_top_eV": 0.36, "other_spins_edge_above_the_conduction_band_bottom_eV": 1.64, "top_and_bottom_have_opposite_spins": false}, "ground_state": {"method": "r²SCAN+U", "program": "dft", "energy_above_hull_meV_per_atom": 44, "magnetic_order": "ferromagnetic", "kind_of_order_is_decided_in_this_method": false}, "notes_on_the_results": {"notes": ["Part of In 5p lies far down, among the s bands, which pull its lower mark down to −14.9 eV, and can pull its centre too, which comes out at −5.11 eV, so neither is given as a value.", "Part of Pu 6d lies far down, among the s bands, which pull its lower mark down to −15.0 eV, and can pull its centre too, which comes out at −5.82 eV, so neither is given as a value.", "The highest energy at which K 3p holds most of the states is −12.88 eV, and the next band begins 8.20 eV above that.", "The remaining notes are on the crystal's structure and ground state.", "The ground state's moments on plutonium are the spins alone, without the orbital moments that spin–orbit coupling brings. The real moments on plutonium, and their order, may be quite different, or they may vanish.", "The magnetic order is undecided, since the lowest states are too close to rank with confidence. The spins lie 7.5 Å or more apart and hardly couple, so they would be paramagnetic at all but the lowest temperatures.", "The gap depends on the order: in r²SCAN+U and on the same k-points, another state, with opposed spins and no net moment, has a gap that is 0.06 eV wider.", "The electrons with a U may settle in several states, and this is the lowest that a search found in this cell."]}, "run_times": {"this_property": ["r²SCAN+U single point with density of states (20 atoms, 36 k-points, 336-point k-mesh for the density of states, spin-polarised): 2.4 min on 16 vCPUs (Intel Xeon)."]}}